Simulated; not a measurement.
{"formula": "SrZn2GaSn", "space_group": "I4mm", "property": "Mössbauer parameters", "of": {"nucleus": "119Sn"}, "method": {"name": "r²SCAN", "program": "dft", "known_error": "In our tests its isomer shifts missed 27 measured ones by 0.12 mm/s on average, and its splittings were typically a quarter off, and too large for tin(II)."}, "notes": ["The parameters are for atoms at rest. Velocities are for the γ ray of 23.87 keV. The splitting has the sign of eQVzz, for the excited level's tabulated quadrupole moment Q of −132 mb (Stone, IAEA, INDC(NDS)-0833, 2021).", "The isomer shift is against CaSnO₃ or SnO₂, from the density at the nucleus by a straight line that is fitted to the measured shifts of 27 sites. How well it ranks similar crystals hasn't been tested.", "Spin–orbit coupling is left out, which can move the gradients at and beside Sn. In our tests it moved some heavy elements' by next to nothing, and Bi's in Bi₂Se₃ by over half."], "structure": {"cell": {"a": 4.424, "c": 11.321}, "sites": [["Sr", "2a", 0, 0, 0], ["Zn", "4b", 0, 0.5, 0.2323], ["Ga", "2a", 0, 0, 0.6155], ["Sn", "2a", 0, 0, 0.3756]], "relaxed_in": "r²SCAN", "starting_structure": "a calculated one from the Open Quantum Materials Database"}, "values": {"sites": {"Sn": {"isomer_shift_mm_per_s": 1.87, "quadrupole_splitting_mm_per_s": -0.18, "Vzz_1e21_V_per_m2": 2.12, "asymmetry": 0, "Vzz_axis": "along c (towards a neighbouring Ga)"}}}, "ground_state": {"method": "r²SCAN", "program": "dft", "energy_above_hull_meV_per_atom": 11, "magnetic_order": "none"}, "notes_on_the_results": {"notes": ["At Sn, a coarser mesh of k-points changes the quadrupole splitting by 0.01 mm/s.", "By Löwdin's projections, Sn's valence shell holds 1.43 s and 3.44 p electrons, of which the p orbital along the axis of Vzz holds 1.06 electrons, and the two across it 1.19 each on average. These counts move charge from anions to cations, so they compare only between sites with like neighbours, and to about 0.03 electron. In our tests an imbalance of under 0.2 electron followed the gradient poorly. In a few test crystals an s electron was worth about +3.6 mm/s of shift, and a p electron −0.4."]}, "run_times": {"this_property": ["r²SCAN single point with electric field gradients (5 atoms, 4,000 k-points): 15 s on 16 vCPUs (AMD EPYC).", "r²SCAN single point with electric field gradients (5 atoms, 1,600 k-points): 18 s on 4 vCPUs (AMD EPYC).", "r²SCAN single point (5 atoms, 864 k-points): 25 s on 4 vCPUs (AMD EPYC).", "Together these used 6.9 vCPU-minutes."]}}